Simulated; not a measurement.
{"series": "P between the atoms in different crystals, at a charge of −1, as a scatterer of heat", "what_changes": "the host, in order of its own conductivity", "about": "These values are gathered from the members' own records, and the series may have further members that aren't given here. A pair of members is compared in the methods that have both. The methods disagree on it if two put it in opposite orders, each by more than any stated margin, and it's otherwise too close to tell if one is within that margin. Signs are counted likewise. A percentage is null where the mean size is within the margin. Agreement between methods doesn't show that they're right.", "quantities": [{"quantity": "the thermal resistivity that 1e20 defects per cm³ add at 300 K, in m K/kW", "methods_and_checks": ["Each value is from VASP's force constants in that method, our T-matrix for one defect, and phono3py's Boltzmann equation, with our own sum over the three lowest branches. HSE06 and PBEsol take part of their force constants from r²SCAN, so the three aren't independent. Scattering by free carriers is left out, and for dopants that give them the measured added resistivity is typically four times r²SCAN's. For other impurities r²SCAN's is typically off by a factor of 1.6, either way. Both missed our pass mark of 1.5. Defects nearly always lower the conductivity, so the tally of signs says little here."], "members": [{"member": "Al2O3", "r²SCAN": 15.4, "HSE06": 16.1, "PBEsol": 15.5}, {"member": "GaAs", "r²SCAN": 28.4, "HSE06": 25.9, "PBEsol": 31.3}, {"member": "MgO", "r²SCAN": 15.8, "HSE06": 15.4, "PBEsol": 15.9}, {"member": "Ge", "note": "It's rough in every method, for a reason that its own record gives.", "r²SCAN": 12.9, "HSE06": 11.2, "PBEsol": 25.1}, {"member": "AlAs", "r²SCAN": 22.4, "HSE06": 24.7, "PBEsol": 26.4}, {"member": "ordered SiGe", "note": "It's rough in PBEsol, for a reason that its own record gives. ", "r²SCAN": 22.8, "PBEsol": 28.6}, {"member": "AlN", "r²SCAN": 8.71, "HSE06": 8.34, "PBEsol": 9.34}, {"member": "BAs", "r²SCAN": 7.74, "HSE06": 7.2, "PBEsol": 7.86}], "agreement": {"all methods": {"on_each_member's_sign": {"agree": 8, "disagree": 0}, "on_each_pair's_order": {"agree": 25, "disagree": 3}}, "PBEsol against r²SCAN": {"on_each_member's_sign": {"agree": 8, "disagree": 0}, "on_each_pair's_order": {"agree": 26, "disagree": 2}, "mean_difference": 3.23, "mean_absolute_difference_as_percent_of_the_mean_size": 19.3, "mean_absolute_difference_in_changes_between_members_as_percent_of_their_mean_size": 52.1}, "HSE06 against r²SCAN": {"on_each_member's_sign": {"agree": 7, "disagree": 0}, "on_each_pair's_order": {"agree": 20, "disagree": 1}, "mean_difference": -0.359, "mean_absolute_difference_as_percent_of_the_mean_size": 7.6, "mean_absolute_difference_in_changes_between_members_as_percent_of_their_mean_size": 21.0}}}, {"quantity": "the fall in the conductivity, as a mean over directions, at 300 K with 1e20 defects per cm³, in per cent", "methods_and_checks": ["Each value is from VASP's force constants in that method, our T-matrix for one defect, and phono3py's Boltzmann equation, with our own sum over the three lowest branches. HSE06 and PBEsol take part of their force constants from r²SCAN, so the three aren't independent. Scattering by free carriers is left out, and for dopants that give them the measured added resistivity is typically four times r²SCAN's. For other impurities r²SCAN's is typically off by a factor of 1.6, either way. Both missed our pass mark of 1.5. Defects nearly always lower the conductivity, so the tally of signs says little here."], "members": [{"member": "Al2O3", "r²SCAN": 37.4, "HSE06": 37.1, "PBEsol": 35.8}, {"member": "GaAs", "r²SCAN": 55.0, "HSE06": 54.8, "PBEsol": 53.6}, {"member": "MgO", "r²SCAN": 44.3, "HSE06": 44.0, "PBEsol": 44.6}, {"member": "Ge", "note": "It's rough in every method, for a reason that its own record gives.", "r²SCAN": 42.8, "HSE06": 41.6, "PBEsol": 54.9}, {"member": "AlAs", "r²SCAN": 69.1, "HSE06": 71.1, "PBEsol": 65.1}, {"member": "ordered SiGe", "note": "It's rough in PBEsol, for a reason that its own record gives. ", "r²SCAN": 74.5, "PBEsol": 75.4}, {"member": "AlN", "r²SCAN": 74.7, "HSE06": 73.6, "PBEsol": 74.2}, {"member": "BAs", "r²SCAN": 91.8, "HSE06": 92.1, "PBEsol": 90.7}], "agreement": {"margin": 1.0, "all methods": {"on_each_member's_sign": {"agree": 8, "disagree": 0}, "on_each_pair's_order": {"agree": 25, "disagree": 2, "too_close_to_tell": 1}}, "PBEsol against r²SCAN": {"on_each_member's_sign": {"agree": 8, "disagree": 0}, "on_each_pair's_order": {"agree": 25, "disagree": 2, "too_close_to_tell": 1}, "mean_difference": 0.588, "mean_absolute_difference_as_percent_of_the_mean_size": 4.5, "mean_absolute_difference_in_changes_between_members_as_percent_of_their_mean_size": 20.3}, "HSE06 against r²SCAN": {"on_each_member's_sign": {"agree": 7, "disagree": 0}, "on_each_pair's_order": {"agree": 21, "disagree": 0}, "mean_difference": -0.114, "mean_absolute_difference_as_percent_of_the_mean_size": 1.3, "mean_absolute_difference_in_changes_between_members_as_percent_of_their_mean_size": 5.0}}}]}